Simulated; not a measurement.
{"formula": "Ca3V2O8", "space_group": "R-3m", "property": "band gap under pressure", "method": {"name": "r²SCAN, from cells of slightly less and more volume with the shape and atoms relaxed, at 0 K", "program": "dft", "known_error": "In our tests of r²SCAN on nine mostly stiff crystals without moments, the gap's dE/d ln V was on average 1.0 eV from the measured one and its dE/dP 7 meV per GPa, though a soft crystal's error per GPa can be many times that."}, "notes": ["The remaining notes are on the crystal's structure and ground state.", "In our tests on thirteen oxides of pentavalent V, the gap in r²SCAN was from 13% narrower than the measured one to 30% wider, and more often wider."], "caution": "Some of these results are doubtful; see the notes after them.", "values": {"gap_slope_with_pressure_meV_per_GPa": 7.3, "gap_slope_with_log_volume_eV": -0.71, "least_direct_gap_slope_with_log_volume_eV": -0.72, "hydrostatic_bulk_modulus_GPa": 97.0}, "measured": ["Measured on Ca3V2O8 (trigonal whitlockite-related, R3c): bulk modulus 69 GPa (296 K, high-pressure synchrotron powder XRD)."], "structure": {"cell": {"a": 5.523, "c": 18.821}, "sites": [["Ca", "3a", 0, 0, 0], ["Ca", "6c", 0, 0, 0.1962], ["V", "6c", 0, 0, 0.4038], ["O", "6c", 0, 0, 0.3145], ["O", "18h", 0.1642, 0.8358, 0.1005]], "relaxed_in": "r²SCAN", "starting_structure": "a calculated one from the Materials Project"}, "ground_state": {"method": "r²SCAN", "program": "dft", "energy_above_hull_meV_per_atom": 2, "band_gap_eV": 3.87, "magnetic_order": "none"}, "notes_on_the_results": {"notes": ["With 2% less and more volume (steps of 0.02 in ln V), and the shape and atoms relaxed, the pressure changes by +2.02 and −1.86 GPa, which is a bulk modulus of 97.0 GPa. Each 1% of volume changes a by 0.47% and c by 0.07%.", "The r²SCAN gap changes by +14 meV when squeezed and by −15 meV when stretched, so dE/d ln V is −0.71 eV and dE/dP is 7.3 meV per GPa.", "The least direct gap changes by +14 meV when squeezed and by −15 meV when stretched, so its dE/d ln V is −0.72 eV and its dE/dP is 7.4 meV per GPa.", "In this method a strain lowers the structure's energy, so it is mechanically unstable, and these results are for it with its symmetry kept.", "A slope of under 1 eV in the volume is within the method's error, so even its sign is unsure."]}, "run_times": {"this_property": ["r²SCAN relaxation in a fixed cell, 5 runs (13 atoms, 245 k-points): from 5 s (1 step) to 10 s (5 steps) on 16 vCPUs (AMD EPYC), summing to 33 s.", "r²SCAN single point with band energies, 3 runs (13 atoms, bands at 21 k-points): from 5 s (4×4×4 k-mesh) to 6 s (108 k-points) on 4 vCPUs (AMD EPYC), summing to 16 s.", "Together these used 9.9 vCPU-minutes."]}}